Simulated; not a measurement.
{"formula": "LaY3O6", "space_group": "Ia-3", "property": "refractive index and optical absorption", "method": {"name": "r²SCAN by independent particles, moved to HSE06's gap, without excitons, local fields, phonons or spin–orbit coupling", "program": "dft", "known_error": "In our tests on 54 crystals with direct gaps over 1.2 eV, it missed the refractive index measured below the gap by 3% on average, while Abbe numbers were about a quarter too high, and absorption near the edge was often only half the measured."}, "notes": ["r²SCAN misplaces the f levels of La, so the transitions from or to them are unreliable.", "The remaining notes are on the crystal's structure and ground state.", "The gap in r²SCAN is typically 20 to 30% too narrow, by our tests."], "values": {"refractive_index_at_long_wavelengths": 1.91, "electronic_permittivity": 3.65, "refractive_index_at_589_nm": 1.94, "abbe_number": 41, "onset_of_direct_absorption_at_1_per_μm_eV": 5.59, "onset_above_band_gap_eV": 0.11, "onset_of_direct_absorption_at_10_per_μm_eV": 6.11, "direct_absorption_at_589_nm_per_μm": 0, "efficiency_of_an_ideal_solar_cell_0.5_μm_thick_by_direct_absorption_percent": 0.0}, "structure": {"cell": {"a": 10.801}, "sites": [["La", "8a", 0, 0, 0], ["Y", "24d", 0.2787, 0, 0.25], ["O", "48e", 0.1046, 0.1466, 0.6312]], "relaxed_in": "r²SCAN", "starting_structure": "an ordered model of a disordered alloy, made by putting other elements into a structure from the Materials Project or the Crystallography Open Database and relaxing it with the learned potential PET-OMat"}, "ground_state": {"method": "r²SCAN", "program": "dft", "energy_above_hull_meV_per_atom": 26, "magnetic_order": "none"}, "notes_on_the_results": {"notes": ["Every transition is moved up by 0.95 eV, which makes the least direct gap 5.53 eV, as in HSE06. The band gap in HSE06 is 5.48 eV, and without phonons nothing is absorbed between the two.", "The transition across r²SCAN's least direct gap, at Γ, is allowed: its Kane energy 2|p|²/m is 1.67 eV, as a mean over polarisations. That is summed over the 3 transitions within about 0.03 eV of the lowest.", "Up to 13 eV, the mean ε₂, smoothed, has peaks of 5.3 at 8.1 eV and 5.3 at 10.9 eV.", "The onsets share the error of HSE06's gap. In our tests on crystals other than halides to which it gave 4 to 6 eV, HSE06 missed 14 measured band gaps by 0.4 eV on average, nearly always too narrow, and 28 edges of absorption by as much, either way."]}, "run_times": {"this_property": ["HSE06 single point with band energies (40 atoms, 2×2×2 k-mesh, bands at 3 k-points): 42 s on 16 vCPUs (AMD EPYC).", "r²SCAN single point with independent-particle optics (40 atoms, 3×3×3 k-mesh, 237 empty bands): 4.2 min on 16 vCPUs (AMD EPYC).", "r²SCAN single point with independent-particle optics (40 atoms, 3×3×3 k-mesh, 1 k-point for the optics, 188 empty bands): 34 s on 4 vCPUs (AMD EPYC).", "Together these used 81 vCPU-minutes."]}}